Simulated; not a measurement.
{"formula": "TlCaTeBr", "space_group": "R3m", "property": "refractive index and optical absorption", "method": {"name": "r²SCAN with spin–orbit coupling, by independent particles, with the shift that would give HSE06's gap without the coupling, and without excitons, local fields or phonons", "program": "dft", "known_error": "In our tests it missed 15 measured gaps of compounds of Tl, Pb or Bi by 0.4 eV on average, mostly too low, and eight refractive indices were 4% too high."}, "notes": ["Each transition is smeared by 0.1 eV, which limits how well an onset is placed.", "Local fields would lower the index and the absorption most for light polarised perpendicular to its layers. In our tests on four layered semiconductors, that index less the one within the layers was 0.2 to 0.6 too high, so a large birefringence may be half the real one, and a small one many times too small or of the wrong sign.", "In our tests on five halides of Tl or Pb, HSE06's gap with the coupling was 0.4 to 1.0 eV narrower than the measured one.", "The remaining notes are on the crystal's structure and ground state.", "Without spin–orbit coupling, the gap in r²SCAN+rVV10 of a halide of Tl or Pb is typically about 10% too narrow.", "With spin–orbit coupling a gap in r²SCAN+rVV10 is usually too narrow, so it needn't be nearer the real one than the gap without."], "structure": {"cell": {"a": 4.41, "c": 24.465}, "sites": [["Tl", "3a", 0, 0, 0], ["Ca", "3a", 0, 0, 0.1792], ["Te", "3a", 0, 0, 0.5858], ["Br", "3a", 0, 0, 0.7817]], "relaxed_in": "r²SCAN+rVV10", "starting_structure": "a calculated one from the Alexandria database"}, "values": {"refractive_index_at_long_wavelengths": 2.44, "electronic_permittivity": 5.97, "refractive_index_at_589_nm": 2.69, "refractive_index_at_589_nm_by_polarisation": {"across c": 2.7, "along c": 2.68}, "birefringence_at_long_wavelengths": 0.013, "birefringence_at_589_nm": 0.016, "abbe_number": null, "onset_of_direct_absorption_at_1_per_μm_eV": 2.8, "onset_above_band_gap_eV": 0.48, "onset_of_direct_absorption_at_10_per_μm_eV": 3.08, "direct_absorption_at_589_nm_per_μm": 0, "efficiency_of_an_ideal_solar_cell_0.5_μm_thick_by_direct_absorption_percent": 6.2}, "ground_state": {"method": "r²SCAN+rVV10", "program": "dft", "energy_above_hull_meV_per_atom": 35, "magnetic_order": "none"}, "notes_on_the_results": {"notes": ["Every transition is moved up by 0.17 eV, which without the coupling would make the least direct gap 2.99 eV, as in HSE06. The coupling narrows r²SCAN's least direct gap by 0.30 eV, to 2.52 eV, which the shift makes 2.69 eV. It narrows r²SCAN's band gap by 0.49 eV, and the same change turns the 2.80 eV in HSE06 into 2.31 eV.", "The polarisations' onsets lie close together: their spread, from where one reaches 1 per μm to where all do, is 0.04 eV.", "Up to 10 eV, the mean ε₂, smoothed by 0.1 eV, has peaks of 10 at 4.5 eV, 3.0 at 8.1 eV and 3.3 at 9.1 eV.", "The mean index rises by 0.2622 from 656 to 486 nm, for an Abbe number of 6.5, which doesn't count, since the crystal absorbs at or near those wavelengths.", "Sunlight (AM1.5G) offers 8.8 mA/cm² above the band gap of 2.31 eV, of which a film 500 nm thick on a mirror, with no reflection at its front, absorbs 3.4 by direct transitions. With only the radiative loss of a perfect absorber with that gap, a film's efficiency would be 6.2%. With so indirect a gap a real film also absorbs with a phonon's help, as silicon does, and could be far more efficient.", "Without the coupling, by the same functional and shift, absorption would reach 1 per μm at 3.15 eV, which is 0.35 eV above its band gap of 2.80 eV; the spread between polarisations would be 0.17 eV; the index at 589 nm would be 2.62; the Abbe number would be 8.5; a film's efficiency would be 3.2%."]}, "run_times": {"this_property": ["r²SCAN single point, 2 runs (4 atoms): 5 s (75 k-points) and 8 s (338 k-points) on 4 vCPUs (Intel Xeon).", "r²SCAN single point with band energies, 2 runs (4 atoms, 75 k-points): 6 s (bands at 8 k-points) and 11 s (bands at 51 k-points) on 4 vCPUs (Intel Xeon).", "HSE06 single point with band energies (4 atoms, 75 k-points, bands at 4 k-points): 16 s on 16 vCPUs (Intel Xeon).", "r²SCAN+SOC single point with band energies (4 atoms, 75 k-points, with a search for the band edges over many further k-points): 8 s on 16 vCPUs (Intel Xeon).", "r²SCAN+SOC single point with independent-particle optics (4 atoms, 196 k-points, 24,500-point k-mesh for the optics, 106 bands): 15 min on 16 vCPUs (Intel Xeon).", "r²SCAN single point with independent-particle optics (4 atoms, 196 k-points, 24,500-point k-mesh for the optics, 53 bands): 85 s on 16 vCPUs (Intel Xeon).", "r²SCAN single point with independent-particle optics (4 atoms, 196 k-points, 53 bands, k·p interpolation between the k-points): 52 s on 4 vCPUs (Intel Xeon).", "Together these used 4.6 vCPU-hours."]}}